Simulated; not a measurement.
{"formula": "HfS2", "space_group": "P6_3/mmc", "property": "point defect", "of": {"defect": "interstitial H"}, "method": {"name": "r²SCAN+rVV10 supercell at one k-point, searched from several starting structures in PBEsol, corrected for its size, and set against HSE06's band edges", "program": "VASP 6.6.1, with our DFT code for the band edges and the permittivity, and pydefect 0.10.1 for the correction", "known_error": "Hydrogen's levels were 0.07 eV from measured ones on average in eight semiconductors; formation energies were 0.5 eV off for Schottky and Frenkel pairs, nearly all in halides, and a like calculation of neutral oxygen vacancies was 0.8 eV off."}, "notes": ["Charges from +1 to −1 were calculated, in a supercell of 54 atoms whose images lie 10.9 Å apart. There, at one mean-value k-point, away from Γ, VASP relaxed eleven defect structures with PBEsol, and then, with r²SCAN+rVV10, the best at each charge that the defect held. A relaxation stops, often at its first step in the second functional, once it is predicted to gain under 4 meV more in the first or 8 meV in the second, and that gain is counted. One that runs out of steps may have up to 50 meV left. The size correction (after Kumagai and Oba) uses a static permittivity of 4 to 32 by axis.", "The remaining notes are on the crystal's structure and ground state.", "The gap in r²SCAN+rVV10 is typically 20 to 30% too narrow, by our tests."], "caution": "Some of these results are doubtful; see the notes after them.", "structure": {"cell": {"a": 3.63, "c": 12.9}, "sites": [["Hf", "2a", 0, 0, 0], ["S", "4f", "1/3", "2/3", 0.1114]], "relaxed_in": "r²SCAN+rVV10", "starting_structure": "a calculated one from the Alexandria database"}, "values": {"host_band_gap_eV": 1.88, "stable_charges": [1, 0, -1], "transition_levels": [{"charges": "+1/0", "above_valence_band_eV": 1.85, "below_conduction_band_eV": 0.03, "kind": "shallow donor"}, {"charges": "0/-1", "above_valence_band_eV": 1.87, "below_conduction_band_eV": 0.0}], "formation_energy_with_fermi_level_at_valence_band_top_eV": {"+1": -0.21, "0": 1.64, "-1": 3.52}, "formation_energy_with_fermi_level_in_mid_gap_eV": 0.73, "growth_for_these_energies": {"favours_the_defect": "most", "chemical_potentials_from_elements_at_0_K_eV": {"H": -0.71}, "in_equilibrium_with": ["H₂ gas at 1000 K and 1 bar"]}}, "ground_state": {"method": "r²SCAN+rVV10", "program": "our DFT code", "energy_above_hull_meV_per_atom": 26, "magnetic_order": "none"}, "notes_on_the_results": {"notes": ["Aligned by the mean electrostatic potential, HSE06's valence-band top lies 0.31 eV below r²SCAN+rVV10's, and its conduction-band bottom 0.19 eV above r²SCAN+rVV10's, whose gap is 1.37 eV with the supercell's settings. These values leave out spin–orbit coupling, which narrows the ground state's gap by 0.03 eV. Unless it is said below, a deep level stays put while those edges move, so its depth changes by that edge's shift.", "The level (+1/0) is shallow: no deeper state of its electron was found by a search that began in PBEsol, and a hydrogen-like model with a calculated band mass of 0.52 free-electron masses binds it by roughly 0.026 eV.", "At a charge of +1, it has 1 S at 1.42 Å. At a charge of −1, it has 3 Hf at 2.05 Å and 4 S at 2.38 Å.", "H₂ is taken as no richer than at 1000 K and 1 bar, and all else is at 0 K. Steam and hydrogen's other gaseous compounds are counted only as solids at 0 K, so in a crystal that hydrogen reduces easily the true formation energy is higher. With the Fermi level less than 0.21 eV above the valence-band top its energy is below zero, so it would form until it had pushed the Fermi level back.", "The level (0/−1) lies so near the conduction-band bottom that the charge −1 may not be stable. Only the nearest neighbours are listed, so longer bonds may be left out.", "The remaining notes are on the crystal's structure and ground state.", "The crystal lies 26 meV per atom above another structure of this formula, in space group P-3m1."]}, "run_times": {"this_property": ["Our DFT code, r²SCAN single point, 2 runs (6 atoms): 3 s (98 k-points) and 3 s (300 k-points) on 4 vCPUs (AMD EPYC).", "Our DFT code, r²SCAN single point with band energies, 3 runs (6 atoms): from 4 s (98 k-points, bands at 35 k-points) to 8 s (192 k-points, bands at 4 k-points) on 4 vCPUs (AMD EPYC), summing to 17 s.", "Our DFT code, HSE06 single point with band energies (6 atoms, 192 k-points, bands at 1 k-point): 39 s on 16 vCPUs (AMD EPYC).", "Our DFT code, r²SCAN DFPT Γ-point phonons, permittivity and Born charges with their ground state (6 atoms, 192 k-points, 576-point k-mesh for the density and further k-points of its own for the field's response): 39 s on 16 vCPUs (AMD EPYC).", "pydefect, finite-size charge corrections, 12 runs: 2 to 3 s each on 4 vCPUs, summing to 31 s.", "Its runs, timed or not, include those on the perfect crystal, and any on an element, but not those behind its hull of competing phases."]}}